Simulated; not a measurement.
{"formula": "PbTaSe2", "space_group": "P-6m2", "property": "sound speeds, the Debye temperature, and rough estimates of the thermal conductivity", "method": {"name": "Christoffel's equation for sound, starting from the crystal as relaxed in optB88-vdW", "program": "VASP 6.6.1", "run_in": "optB88-vdW", "by_quantity": ["Debye temperature, longitudinal speed of sound, transverse speed of sound: optB88-vdW, from the elastic constants"], "in_general": "The elastic constants, from strained cells in the ground state's own method, give the speeds and the Debye temperature. Cahill's model gives the conductivity of a glass, and Slack's formula a rough one for the crystal, with no scattering calculated and the anharmonicity guessed from Poisson's ratio. In our test on 51 measured crystals, with r²SCAN's elastic constants, Slack's was typically off by a factor of 2.6, either way. The ground state's own program gives the stresses. Our own scripts fit the elastic constants to them, and apply the published formulas."}, "structure": {"cell": {"a": 3.48, "c": 9.477}, "sites": [["Pb", "1a", 0, 0, 0], ["Ta", "1d", "1/3", "2/3", 0.5], ["Se", "2g", 0, 0, 0.3242]], "relaxed_in": "optB88-vdW", "starting_structure": "a measured one from the Crystallography Open Database"}, "values": {"longitudinal_sound_speed_of_a_polycrystal_in_km/s": 3.18, "shear_sound_speed_of_a_polycrystal_in_km/s": 1.56, "Debye_mean_of_the_sound_speeds_in_km/s": 1.57, "highest_sound_speed_in_any_direction_in_km/s": 4.03, "lowest_sound_speed_in_any_direction_in_km/s": 0.78, "acoustic_impedance_of_a_polycrystal_in_MRayl": 29.0, "Debye_temperature_from_the_elastic_constants_in_K": 160, "least_lattice_thermal_conductivity_at_300_K_by_Cahill's_model_in_W/(m_K)": 0.4, "lattice_thermal_conductivity_at_300_K_by_Slack's_formula_in_W/(m_K)": null}, "notes_on_the_results": {"notes": ["Sound, from the elastic constants by VASP's optB88-vdW: in a polycrystal 3.18 km/s lengthwise and 1.56 in shear, from a bulk modulus of 62.6 GPa, a shear modulus of 22.1 GPa and a density of 9.12 g/cm³. Its acoustic impedance is 29.0 MRayl.", "The three waves' speeds in km/s are 3.72, 2.19 and 0.78 along a; 4.03, 0.78 and 0.78 along c. Over all directions they range from 0.78 to 4.03.", "Debye temperature: 160 K, from a mean speed of 1.57 km/s, which is over the single crystal's directions and weights the slowest waves most.", "Cahill's model gives 0.40 W/(m K) at 300 K for the conductivity that its lattice would have as a glass, which is roughly the least that it could have.", "In optB88-vdW it is a metal, whose electrons carry and scatter heat, so Slack's estimate is left out."]}, "run_times": {"this_calculation": ["The learned potential PET-OMat, finite-difference Hessian to precondition DFT's relaxation, 4 runs (4 atoms): 7 to 8 s each on 4 vCPUs (Intel Xeon), summing to 31 s.", "VASP, optB88-vdW relaxation in a fixed cell for the elastic constants, 4 runs (4 atoms, 3,528 k-points): from 3.1 min (2 steps) to 23 min (3 steps) on 16 vCPUs, summing to 50 min.", "Together these used 13 vCPU-hours."]}}